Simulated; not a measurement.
{"title": "Selective deposition: binding and first reactions of aniline on β-Si₃N₄(0001) with 6.0 Si–H and 6.0 NH per nm²", "notation": "A star marks what is bound to the surface.", "series": [{"series": "Selective deposition: aniline on each surface", "what_changes": "the surface"}, {"series": "Selective deposition: each inhibitor on β-Si₃N₄(0001) with 6.0 Si–H and 6.0 NH per nm²", "what_changes": "the inhibitor"}], "method": {"slab": "The slab was cut from the bulk crystal, with five atomic planes. Its lowest layers are held at the bulk's places, and their cut bonds are capped with H. Its top was annealed with the learned potential PET-MAD-S 1.6, and r²SCAN+rVV10 then chose among several forms. For this record DFT relaxed all but the 60 held atoms of the slab's 141 (Si₄₅N₆₀H₃₆), in a periodic cell of 13.16 by 13.16 Å at 120° (1.50 nm²) that is 27.5 Å high.", "dft": "Plane-wave PAW DFT, with a cutoff of 510 eV (around which the plane waves fade out), the Γ point alone, Gaussian smearing of 0.01 eV and a dipole correction. Each gas is one molecule in a box, at the same cutoff. Structures were converged on r²SCAN+rVV10's own forces, to 0.03 eV/Å unless a doubt says otherwise, by our optimiser, in which a learned potential only chooses the next point. Each energy is then a single point with a search for lower electronic states, magnetic ones included. The values in HSE06-D3(BJ), optB88-vdW, rev-vdW-DF2 and ωB97M-V are such single points on r²SCAN+rVV10's structures, and not those methods' own minima or saddles.", "search_for_poses": "Poses of the whole molecule were proposed by the learned potential PET-MAD-S 1.6.0 and another learned potential, from 240 starts and by brief heating. DFT relaxed 6 of the lowest. The bound state is the lowest that stayed whole, of those and of the reactions' own starts, and a lower one may exist.", "search_for_reactions": "The sorts of reaction were chosen by rule, from the molecule's groups and the face's sites. Each was searched with the potential PET-MAD (PET-MAD-S 1.6, learned from r²SCAN without spin), with D3(BJ) added, from many docked starts at a few sites of each kind and from the lowest poses, by climbing from half-made bonds and by driving them. A second search with a learned potential proposed further paths. DFT followed the likeliest paths of the likeliest sorts, going by their tops and by how firmly their products are held. A product is its own path's, and a lower one may lie at another site. A saddle has a negative curvature in DFT, and was followed down on both sides. No barrier was searched for between the gas, the bound state and a path's own start. A lower path, or another reaction altogether, may exist.", "warnings": "The optimiser's points go through the program's interface for dynamics, which can warn of a trajectory's energy whenever the search jumps to an unrelated structure. A real change of electronic state at a given structure shows against its single point, and is then listed as a doubt.", "states": "All of these are r²SCAN+rVV10's, unless a key names another method. An atom's number is its place in the cell, and a bonded neighbour is any atom within about 1.3 times the sum of the covalent radii, which at a saddle can be a mere contact. Energies count from the surface before the step, with any arriving gas far away. An imaginary wavenumber is from DFT's curvature along a direction that the optimiser's model gave, so its size is a lower limit. A slab's gap and edges are those of the whole thin slab at its k-points, surface states and underside included, so they aren't the material's own. Where a molecule has no bound empty level, its LUMO is a state of its box. The dipole is the whole cell's, and is positive where its positive end is on top. Lists of vibrations hold the other atoms still, and so can give a smaller imaginary one. Positions are those of the molecule and the atoms that hold it, with the vacuum along +z."}, "known_errors": ["This method's transition states missed our check against measurements: r²SCAN+rVV10 put 18 of 19, mostly of small molecules on silicon and metals, lower against the gas than experiments do, and was off by 0.38 eV on average (76% of their mean size, or 3.7 decades in a rate at 250 °C), and rev-vdW-DF2 by 0.30 eV (59%). A second check judged r²SCAN+rVV10's mean errors by pass marks that we fixed beforehand. Its measurements are mostly of small molecules, and its desorptions mostly of weakly bound ones, near 200 K. The 55 free-energy barriers to desorption from metals were 22% off, mostly too high, which passes, but is no better than guessing one value for all (rev-vdW-DF2 was 30% off, mostly too low, and misses). Without Au and Ag r²SCAN+rVV10's error is 32%, which would miss. The 31 on bare oxides and graphite were 18% off, which passes (rev-vdW-DF2 was 29% off, and misses). The 20 prefactors of desorption were 1.5 decades off, mostly too high, which only just passes, but is no better than guessing one value for all. The 16 free-energy barriers to a first reaction on metals were 26% off, mostly too low, which misses (rev-vdW-DF2 was 26% off, mostly too low, and misses). The 14 free-energy barriers to a layer's decomposition on metals were 51% off, mostly too high, which misses, and is no better than guessing one value for all (rev-vdW-DF2 was 50% off, and misses). The worst was four times too high, in a perfect layer that left its fragments no free site, and 3 more layers gave no value. The 10 chances that a precursor reacts at a collision were 4.2 decades off, too high in 8, which misses, and is no better than guessing one value for all (rev-vdW-DF2 was 4.0 decades off, too high in 8, and misses). About half of those references are our estimates from the dose that saturates a face, whereas the calculation is for its best site. The 12 chances that H₂ or CH₄ reacts at a collision with a metal were 1.6 decades off, too high in 12, which passes (rev-vdW-DF2 was 1.0 decades off, too high in 10, and passes). The 43 full layers' densities were 27% off, which misses. On metals the outcome was right for 42 of 43 molecules that react on heating, and 18 of 27 that leave whole, which misses. Another 5 of its slowest cases hadn't ended. No rate was checked for a precursor of Mo, Ru or Hf, on a native oxide, or for any precursor on a layer.", "In r²SCAN+rVV10, 39 bound states moved by 0.02 eV on average (1% of the binding), and by 0.2 eV at most. The tops of 34 fastest reactions moved by 0.11 eV (11% of the barrier): four were lower by 0.1 to 0.5 eV, and three were higher, the worst by 0.8 and 1.2 eV. Once a slower reaction's top fell by 0.5 eV, which made it the fastest. Both searches share their potentials and their rules for sites, so they can miss the same path.", "Outside the rates, energies are electronic ones, extrapolated to no smearing, with no zero-point, thermal or entropy terms and no spin–orbit coupling. They hold for this slab and coverage, and the slab's size wasn't varied for this case.", "The face is one ideal slab, without steps, defects or impurities other than any that its description names, and it carries one such molecule in each cell.", "These are calculated steps on ideal slabs, and no forecast of whether or where a film grows, even where the methods agree. A rule that we built on such steps called 22 of 50 published cases of selective deposition rightly (44%), where always saying “no selectivity” gets 25."], "doubts": ["The crystal's own narrow channels run straight through the slab, to its held back."], "binding": {"value": {"quantity": "adsorption energy, which is negative where it binds. With its sign turned it's the barrier to desorption, if none lies in the way of adsorption", "eV": {"r²SCAN+rVV10": -0.63, "HSE06-D3(BJ)": -0.75, "optB88-vdW": -0.75, "rev-vdW-DF2": -0.6, "ωB97M-V": -0.71}, "agreement": "The slab's 5 methods with dispersion agree on the sign, and span 0.15 eV, or 24% of r²SCAN+rVV10's value."}, "relaxed_poses_above_the_lowest_in_r²SCAN+rVV10_eV": "0.00, 0.00, 0.04, 0.05, 0.08, 0.25. These are the relaxations' own energies, before any search for a lower magnetic state.", "held_by": "1 hydrogen bond between its N and the face's H", "shortest_distances_Å": {"its N to the face's H": 2.13}, "states": {"the surface alone": {"bonded_neighbours_Å": {"H124": "N100 1.01", "H130": "N97 1.01"}, "bader_charges_e": {"H124": 0.39, "H130": 0.39}, "gap_eV": {"r²SCAN+rVV10": 4.58, "HSE06-D3(BJ)": 4.99}, "band_edges_from_the_vacuum_eV": {"r²SCAN+rVV10": {"highest_filled": -5.17, "lowest_empty": -0.59}, "HSE06-D3(BJ)": {"highest_filled": -5.73, "lowest_empty": -0.74}}, "dipole_e_Å": -0.03}, "the free molecule": {"bonded_neighbours_Å": {"N142": "H149 1.01, H150 1.01, C143 1.39", "C144": "H151 1.08, C145 1.39, C143 1.40"}, "bader_charges_e": {"N142": -1.15, "C144": -0.02}, "homo_lumo_gap_eV": {"r²SCAN+rVV10": 4.29, "HSE06-D3(BJ)": 5.05}}, "the bound molecule": {"bonded_neighbours_Å": {"H124": "N100 1.01", "H130": "N97 1.02", "N142": "H149 1.01, H150 1.01, C143 1.39", "C144": "H151 1.09, C145 1.39, C143 1.40"}, "bader_charges_e": {"H124": 0.4, "H130": 0.42, "N142": -1.16, "C144": -0.04, "sum over the atoms from the gas": 0.04}, "gap_eV": {"r²SCAN+rVV10": 3.78, "HSE06-D3(BJ)": 4.68}, "dipole_e_Å": 0.18}}, "vibrations": {"method": "r²SCAN+rVV10, harmonic, with imaginary wavenumbers written as negative", "moving_atoms": "C6H8N", "zero_point_energy_less_the_reactants_eV": 0.04, "wavenumbers_per_cm": [3639, 3534, 3280, 3187, 3168, 3162, 3144, 3141, 1648, 1635, 1621, 1527, 1498, 1376, 1365, 1298, 1198, 1178, 1161, 1138, 1070, 1049, 1014, 992, 975, 894, 838, 834, 766, 716, 649, 632, 605, 538, 509, 419, 397, 339, 238, 98, 83, 67, 59, 27, 25]}, "positions_Å": "N97 6.43 -1.42 12.95; N100 4.60 2.48 12.96; H124 4.48 1.91 13.78; H130 5.98 -1.07 13.79; N142 5.47 -0.63 15.82; C143 4.33 0.07 16.19; C144 4.36 1.46 16.35; C145 3.21 2.16 16.71; C146 2.01 1.49 16.90; C147 1.97 0.11 16.73; C148 3.11 -0.60 16.37; H149 5.47 -1.60 16.07; H150 6.34 -0.17 16.05; H151 5.30 1.99 16.21; H152 3.26 3.23 16.82; H153 1.12 2.04 17.18; H154 1.04 -0.43 16.86; H155 3.07 -1.67 16.24"}, "reactions": [{"sort": "coupling of its N–H with the face's Si–H, which frees H₂", "equation": "Si–H* + aniline → Si–NHPh* + H₂", "reacting_bonds": {"where_the_path's_search_began": "at a SiH bonded to three N, with that group's own hydrogen", "bonds_to_form": ["H140–H150", "N142–Si92"], "bonds_to_break": ["Si92–H140", "N142–H150"]}, "outcome": "One saddle was found on the path. The product has a lower form, which DFT relaxed from another start, and the way to it wasn't calculated.", "values": [{"quantity": "barrier, from the bound molecule to the highest saddle", "eV": {"r²SCAN+rVV10": 2.32, "HSE06-D3(BJ)": 2.38, "optB88-vdW": 2.39, "rev-vdW-DF2": 2.28, "ωB97M-V": 2.51}, "agreement": "The slab's 5 methods with dispersion span 0.23 eV, or 10% of r²SCAN+rVV10's value."}, {"quantity": "energy of the highest saddle, from the reactants apart", "eV": {"r²SCAN+rVV10": 1.69, "HSE06-D3(BJ)": 1.63, "optB88-vdW": 1.64, "rev-vdW-DF2": 1.68, "ωB97M-V": 1.8}, "agreement": "The slab's 5 methods with dispersion agree on the sign, and span 0.17 eV, or 10% of r²SCAN+rVV10's value."}, {"quantity": "reaction energy with all the products on the surface, from the reactants apart", "eV": {"r²SCAN+rVV10": -0.72, "HSE06-D3(BJ)": -0.79, "optB88-vdW": -0.81, "rev-vdW-DF2": -0.68, "ωB97M-V": -0.79}, "agreement": "The slab's 5 methods with dispersion agree on the sign, and span 0.13 eV, or 18% of r²SCAN+rVV10's value."}, {"quantity": "reaction energy with the by-product in the gas, from the reactants apart", "eV": {"r²SCAN+rVV10": -0.64, "HSE06-D3(BJ)": -0.67, "optB88-vdW": -0.7, "rev-vdW-DF2": -0.59, "ωB97M-V": -0.68}, "agreement": "The slab's 5 methods with dispersion agree on the sign, and span 0.11 eV, or 17% of r²SCAN+rVV10's value."}, {"quantity": "the same, with the product in its settled form", "eV": {"r²SCAN+rVV10": -0.75, "HSE06-D3(BJ)": -0.79, "optB88-vdW": -0.81, "rev-vdW-DF2": -0.68, "ωB97M-V": -0.79}, "agreement": "The slab's 5 methods with dispersion agree on the sign, and span 0.13 eV, or 17% of r²SCAN+rVV10's value."}, {"quantity": "desorption energy of the by-product, which includes the surface's relaxation afterwards, with no barrier searched for", "eV": {"r²SCAN+rVV10": 0.09, "HSE06-D3(BJ)": 0.11, "optB88-vdW": 0.12, "rev-vdW-DF2": 0.09, "ωB97M-V": 0.11}, "agreement": "The slab's 5 methods with dispersion agree on the sign, and span 0.03 eV, about a value near zero."}], "states": [{"state": "the path's start", "is": "a minimum", "energy_eV": -0.63, "lengths_Å": {"H140–H150": 3.55, "N142–Si92": 3.91, "Si92–H140": 1.48, "N142–H150": 1.01}, "bonded_neighbours_Å": {"Si92": "H140 1.48, N105 1.71, N77 1.73, N95 1.73", "H140": "Si92 1.48", "N142": "H150 1.01, H149 1.01, C143 1.39", "H150": "N142 1.01"}, "bader_charges_e": {"Si92": 3.13, "H140": -0.73, "N142": -1.16, "H150": 0.4, "sum over the atoms from the gas": 0.04}, "gap_eV": {"r²SCAN+rVV10": 3.79, "HSE06-D3(BJ)": 4.68}, "dipole_e_Å": 0.18}, {"state": "the saddle", "is": "a saddle", "energy_eV": 1.69, "lengths_Å": {"H140–H150": 1.02, "N142–Si92": 1.96, "Si92–H140": 1.79, "N142–H150": 1.26}, "angles_deg": {"Si92–H140–H150": 81, "N142–H150–H140": 137, "H140–Si92–N142": 69, "H150–N142–Si92": 70}, "imaginary_wavenumber_per_cm": 1287, "bonded_neighbours_Å": {"Si92": "N105 1.73, N95 1.74, N77 1.76, N142 1.96, H140 1.79", "H140": "Si92 1.79", "N142": "H149 1.02, H150 1.26, C143 1.41, Si92 1.96", "H150": "N142 1.26"}, "bader_charges_e": {"Si92": 3.15, "H140": -0.53, "N142": -1.4, "H150": 0.37}, "gap_eV": {"r²SCAN+rVV10": 3.81, "HSE06-D3(BJ)": 4.63}, "dipole_e_Å": 0.09}, {"state": "the path's end", "is": "a minimum", "energy_eV": -0.72, "lengths_Å": {"H140–H150": 0.75, "N142–Si92": 1.74, "Si92–H140": 4.82, "N142–H150": 2.63}, "bonded_neighbours_Å": {"Si92": "N105 1.71, N95 1.72, N77 1.74, N142 1.74", "H140": "H150 0.75", "N142": "H149 1.02, C143 1.41, Si92 1.74", "H150": "H140 0.75"}, "bader_charges_e": {"Si92": 3.22, "H140": -0.02, "N142": -1.57, "H150": 0.01}, "gap_eV": {"r²SCAN+rVV10": 4.34, "HSE06-D3(BJ)": 4.88}, "dipole_e_Å": -0.19}, {"state": "the surface after the step", "is": "a minimum", "lengths_Å": {"N142–Si92": 1.74}, "bonded_neighbours_Å": {"Si92": "N105 1.71, N95 1.72, N77 1.74, N142 1.74", "N142": "H149 1.02, C143 1.41, Si92 1.74"}, "bader_charges_e": {"Si92": 3.22, "N142": -1.57}, "gap_eV": {"r²SCAN+rVV10": 4.35, "HSE06-D3(BJ)": 4.85}, "band_edges_from_the_vacuum_eV": {"r²SCAN+rVV10": {"highest_filled": -5.31, "lowest_empty": -0.96}, "HSE06-D3(BJ)": {"highest_filled": -5.78, "lowest_empty": -0.92}}, "dipole_e_Å": -0.2}, {"state": "the leaving gas", "is": "a molecule of H₂", "lengths_Å": {"H140–H150": 0.74}, "bonded_neighbours_Å": {"H140": "H150 0.74", "H150": "H140 0.74"}, "bader_charges_e": {"H140": 0.0, "H150": 0.0}, "homo_lumo_gap_eV": {"r²SCAN+rVV10": 10.91, "HSE06-D3(BJ)": 11.48}}, {"state": "the settled product", "bonded_neighbours_Å": {"Si92": "N105 1.71, N95 1.72, N142 1.73, N77 1.75", "N142": "H149 1.01, C143 1.39, Si92 1.73"}, "bader_charges_e": {"Si92": 3.22, "N142": -1.58}, "gap_eV": {"r²SCAN+rVV10": 4.11, "HSE06-D3(BJ)": 4.89}, "dipole_e_Å": -0.12}], "vibrations_at_its_top": {"method": "r²SCAN+rVV10, harmonic, with imaginary wavenumbers written as negative", "moving_atoms": "C6H8NSi", "zero_point_energy_less_the_reactants_eV": -0.1, "wavenumbers_per_cm": [3431, 3182, 3176, 3164, 3154, 3143, 1937, 1736, 1634, 1624, 1534, 1520, 1478, 1371, 1362, 1242, 1222, 1197, 1180, 1100, 1050, 1019, 1001, 981, 920, 910, 846, 835, 795, 747, 716, 693, 637, 623, 591, 546, 533, 483, 435, 420, 342, 191, 146, 97, 68, 30, 15, -1274]}, "positions_Å": {"the saddle": "N77 6.80 1.45 11.57; Si92 7.66 1.40 13.11; N95 8.70 0.02 13.24; N105 8.79 2.70 12.89; H140 6.25 0.51 13.76; N142 7.10 2.14 14.84; C143 7.94 2.61 15.87; C144 9.00 1.82 16.31; C145 9.84 2.29 17.32; C146 9.61 3.53 17.91; C147 8.54 4.30 17.48; C148 7.71 3.85 16.47; H149 6.39 2.83 14.59; H150 6.47 1.07 14.59; H151 9.17 0.86 15.85; H152 10.67 1.67 17.64; H153 10.27 3.88 18.69; H154 8.35 5.27 17.93; H155 6.88 4.46 16.13", "the surface after the step": "N77 6.79 1.41 11.57; Si92 7.74 1.36 13.02; N95 8.78 0.00 13.14; N105 8.75 2.74 12.94; N142 6.75 1.44 14.45; C143 7.36 1.63 15.71; C144 8.20 0.66 16.28; C145 8.78 0.87 17.52; C146 8.52 2.03 18.24; C147 7.67 2.99 17.69; C148 7.10 2.80 16.44; H149 6.04 2.15 14.30; H151 8.40 -0.25 15.73; H152 9.43 0.11 17.94; H153 8.96 2.19 19.21; H154 7.45 3.90 18.24; H155 6.46 3.55 16.01"}}, {"sort": "scission of its N–H bond", "equation": "aniline → NHPh* + H*, by N–H scission, opening one of the face's Si–N bonds", "reacting_bonds": {"where_the_path's_search_began": "with the molecule's H brought to an N atom bonded to three Si, and its N to a SiH bonded to three N, across the bond between those", "bonds_to_form": ["H150–N94", "N142–Si85"], "bonds_to_break": ["N142–H150", "N94–Si85"]}, "outcome": "Two saddles were found on the path.", "values": [{"quantity": "barrier, from the bound molecule to the highest saddle", "eV": {"r²SCAN+rVV10": 1.99, "HSE06-D3(BJ)": 2.02, "optB88-vdW": 1.99, "rev-vdW-DF2": 1.9, "ωB97M-V": 2.13}, "agreement": "The slab's 5 methods with dispersion span 0.23 eV, or 12% of r²SCAN+rVV10's value."}, {"quantity": "energy of the highest saddle, from the reactants apart", "eV": {"r²SCAN+rVV10": 1.36, "HSE06-D3(BJ)": 1.27, "optB88-vdW": 1.24, "rev-vdW-DF2": 1.3, "ωB97M-V": 1.43}, "agreement": "The slab's 5 methods with dispersion agree on the sign, and span 0.19 eV, or 14% of r²SCAN+rVV10's value."}, {"quantity": "reaction energy with all the products on the surface, from the reactants apart", "eV": {"r²SCAN+rVV10": 1.08, "HSE06-D3(BJ)": 0.97, "optB88-vdW": 1.02, "rev-vdW-DF2": 1.14, "ωB97M-V": 1.05}, "agreement": "The slab's 5 methods with dispersion agree on the sign, and span 0.17 eV, or 16% of r²SCAN+rVV10's value."}], "states": [{"state": "saddle 1", "is": "a saddle", "energy_eV": 1.36, "lengths_Å": {"H150–N94": 1.13, "N142–Si85": 2.18, "N142–H150": 1.58, "N94–Si85": 1.86}, "angles_deg": {"N142–H150–N94": 137, "Si85–N94–H150": 82, "H150–N142–Si85": 63, "N94–Si85–N142": 77}, "imaginary_wavenumber_per_cm": 274, "bonded_neighbours_Å": {"Si85": "H133 1.47, N99 1.72, N79 1.80, N94 1.86, N142 2.18", "N94": "H150 1.13, Si88 1.79, Si91 1.80, Si85 1.86", "N142": "H149 1.02, C143 1.38, Si85 2.18", "H150": "N94 1.13"}, "bader_charges_e": {"Si85": 3.08, "N94": -2.2, "N142": -1.32, "H150": 0.49, "sum over the atoms from the gas": -0.22}, "gap_eV": {"r²SCAN+rVV10": 3.92, "HSE06-D3(BJ)": 4.2}, "dipole_e_Å": -0.37}, {"state": "the path's end", "is": "a minimum", "energy_eV": 1.08, "lengths_Å": {"H150–N94": 1.01, "N142–Si85": 1.75, "N142–H150": 3.5, "N94–Si85": 3.0}, "bonded_neighbours_Å": {"Si85": "H133 1.47, N99 1.72, N142 1.75, N79 1.76", "N94": "H150 1.01, Si91 1.71, Si88 1.72", "N142": "H149 1.01, C143 1.39, Si85 1.75", "H150": "N94 1.01"}, "bader_charges_e": {"Si85": 3.11, "N94": -2.0, "N142": -1.57, "H150": 0.38, "sum over the atoms from the gas": -0.44}, "gap_eV": {"r²SCAN+rVV10": 4.06, "HSE06-D3(BJ)": 4.56}, "dipole_e_Å": -0.19}]}], "rates": {"about": "Rates are by transition-state theory, from each named method's energies on r²SCAN+rVV10's structures, with a value for each temperature. The spread is the range of the methods' logarithms. rev-vdW-DF2 and optB88-vdW are close kin, so their agreement shows little. Gases are ideal, with their translation, rigid rotation, symmetry number and spin. Calculated vibrations are r²SCAN+rVV10's harmonic ones, of the whole molecule and of the surface's light atoms that it engages. A small imaginary one counts as real, and any under 50 cm⁻¹ is raised to that. Estimated vibrations come from a rule of ours, which turns a gas's rigid motions into soft vibrations and is fitted to calculated ones, so their prefactors are only typical ones. On 919 calculated states, most of them outside that fit, it misses the free energy's thermal part by 12% on average (about 13-fold in a rate at 280 °C), and by far more with bulky ligands, so it's shifted to match a like calculated state where there is one. Every site is taken to cover 0.2 nm², to match the calculated one, to ignore its neighbours and to trap each molecule that strikes it while it's empty. Desorption follows from that by detailed balance. “At once” marks a constant over kT/h, about 10¹³ s⁻¹, where this theory fails and no spread is given. A reaction's rate is how fast an unreacted site is converted for good, if that were its only reaction. A product can fall back until its by-product leaves, or until a further step uses it up, which is assumed to take a second. Only the time that a site spends unreacted is counted, so a rate can exceed that step's. The rate includes the wait for a molecule, so it can't exceed the collisions, and methods that all reach that limit may still differ on the barrier. Tunnelling, other conformers and a weakly bound molecule's free gliding are left out, so the spread isn't the whole error. These are single steps on an ideal face, and not rates of growth.", "celsius": [150, 250, 350, 450], "gas_pressure_Pa": 10, "log10_collisions_with_a_site_per_second": [4.4, 4.4, 4.3, 4.3], "the_whole_molecule": {"vibrations": "calculated", "entropy_of_adsorption_J_per_mol_K_at_250_C_and_1_bar": -168, "desorption": {"log10_prefactor_per_second_at_250_C": 16.9, "arrhenius_activation_energy_eV_at_250_C": {"r²SCAN+rVV10": 0.52, "rev-vdW-DF2": 0.48, "optB88-vdW": 0.64, "HSE06-D3(BJ)": 0.64, "ωB97M-V": 0.59}, "log10_rate_constant_per_second": {"r²SCAN+rVV10": [10.7, 11.9, 12.7, "at once"], "rev-vdW-DF2": [11.1, 12.3, 13.0, "at once"], "optB88-vdW": [9.3, 10.8, 11.8, 12.4], "HSE06-D3(BJ)": [9.3, 10.8, 11.7, 12.4], "ωB97M-V": [9.8, 11.2, 12.1, 12.7], "spread": [1.8, 1.5, 1.3, null]}}, "log10_share_of_sites_taken_if_it_did_not_react": {"r²SCAN+rVV10": [-6.3, -7.5, -8.4, -8.9], "rev-vdW-DF2": [-6.7, -7.9, -8.7, -9.2], "optB88-vdW": [-4.9, -6.4, -7.4, -8.1], "HSE06-D3(BJ)": [-4.9, -6.4, -7.4, -8.1], "ωB97M-V": [-5.4, -6.8, -7.8, -8.4], "spread": [1.8, 1.5, 1.3, 1.1]}}, "reactions": [{"equation": "Si–H* + aniline → Si–NHPh* + H₂", "vibrations": "calculated", "over_its_transition_state_from_the_bound_molecule": {"log10_prefactor_per_second_at_250_C": 12.2, "arrhenius_activation_energy_eV_at_250_C": {"r²SCAN+rVV10": 2.19, "rev-vdW-DF2": 2.14, "optB88-vdW": 2.25, "HSE06-D3(BJ)": 2.25, "ωB97M-V": 2.37}, "log10_rate_constant_per_second": {"r²SCAN+rVV10": [-13.9, -8.9, -5.5, -3.1], "rev-vdW-DF2": [-13.3, -8.5, -5.2, -2.8], "optB88-vdW": [-14.6, -9.5, -6.0, -3.5], "HSE06-D3(BJ)": [-14.6, -9.5, -6.0, -3.5], "ωB97M-V": [-16.1, -10.7, -7.0, -4.4], "spread": [2.8, 2.2, 1.8, 1.6]}}, "log10_reverse_rate_constant_per_second": {"r²SCAN+rVV10": [-17.9, -12.4, -8.7, -6.1], "rev-vdW-DF2": [-17.2, -11.9, -8.3, -5.7], "optB88-vdW": [-18.3, -12.8, -9.0, -6.3], "HSE06-D3(BJ)": [-17.9, -12.4, -8.8, -6.1], "ωB97M-V": [-20.0, -14.2, -10.2, -7.3], "spread": [2.8, 2.3, 1.9, 1.6]}, "desorption_of_its_by_product": {"log10_prefactor_per_second_at_250_C": 12.9, "arrhenius_activation_energy_eV_at_250_C": {"optB88-vdW": 0.03, "HSE06-D3(BJ)": 0.02, "ωB97M-V": 0.02}, "log10_rate_constant_per_second": {"r²SCAN+rVV10": [12.9, 12.9, 12.9, 12.9], "rev-vdW-DF2": [12.8, 12.9, 12.9, 12.8], "optB88-vdW": [12.5, 12.6, 12.6, 12.6], "HSE06-D3(BJ)": [12.6, 12.7, 12.7, 12.7], "ωB97M-V": [12.6, 12.7, 12.7, 12.7], "spread": [0.4, 0.3, 0.3, 0.3]}}, "log10_chance_that_a_colliding_molecule_reacts_before_it_leaves": {"r²SCAN+rVV10": [-24.6, -20.8, -18.2, -16.3], "rev-vdW-DF2": [-24.5, -20.7, -18.1, -16.3], "optB88-vdW": [-24.0, -20.3, -17.8, -16.0], "HSE06-D3(BJ)": [-23.9, -20.2, -17.7, -15.9], "ωB97M-V": [-26.0, -21.9, -19.2, -17.1], "spread": [2.1, 1.7, 1.5, 1.2]}, "log10_rate_per_site_per_second_if_it_were_the_only_reaction": {"r²SCAN+rVV10": [-20.2, -16.5, -13.9, -12.0], "rev-vdW-DF2": [-20.1, -16.3, -13.8, -11.9], "optB88-vdW": [-19.5, -15.9, -13.5, -11.7], "HSE06-D3(BJ)": [-19.5, -15.9, -13.4, -11.6], "ωB97M-V": [-21.5, -17.6, -14.8, -12.8], "spread": [2.0, 1.7, 1.4, 1.2]}}, {"equation": "aniline → NHPh* + H*, by N–H scission, opening one of the face's Si–N bonds", "note": "By r²SCAN+rVV10 at 150 °C its product mostly falls back, so its rate rests on the assumed further step, and would be higher if that is quicker.", "vibrations": "calculated and estimated", "over_its_transition_state_from_the_bound_molecule": {"log10_prefactor_per_second_at_250_C": 12.2, "log10_rate_constant_per_second": {"r²SCAN+rVV10": [-11.2, -6.8, -3.7, -1.5], "rev-vdW-DF2": [-10.1, -5.9, -3.0, -0.9], "optB88-vdW": [-11.2, -6.8, -3.7, -1.5], "HSE06-D3(BJ)": [-11.6, -7.1, -4.0, -1.8], "ωB97M-V": [-12.9, -8.1, -4.9, -2.5], "spread": [2.8, 2.2, 1.9, 1.6]}}, "log10_rate_per_site_per_second_if_it_were_the_only_reaction": {"r²SCAN+rVV10": [-26.8, -24.3, -22.6, -21.4], "rev-vdW-DF2": [-27.5, -24.9, -23.1, -21.8], "optB88-vdW": [-26.0, -23.7, -22.1, -20.9], "HSE06-D3(BJ)": [-25.4, -23.2, -21.7, -20.5], "ωB97M-V": [-26.4, -24.0, -22.3, -21.1], "spread": [2.1, 1.7, 1.4, 1.3]}}]}, "run_times": ["placing of the adsorbate's starts, by geometry alone: 5 s on 4 vCPUs (AMD EPYC).", "relaxations with a learned potential, and not DFT, 2 runs (155 atoms): 2 to 40 s each on one shared H100.", "anneals by molecular dynamics, and relaxations with a learned potential, and not DFT, 3 runs (153 to 155 atoms): 40 to 54 s each on one shared H100.", "search for poses with the learned potential PET-MAD-S 1.6.0 and D3 (155 atoms): 2,545 s on 16 vCPUs (AMD EPYC).", "r²SCAN+rVV10 relaxation, with the learned potential PET-MAD choosing the steps, 13 runs (141 to 155 atoms): 35 to 137 s each on 16 vCPUs (AMD EPYC, Intel Xeon).", "r²SCAN+rVV10 single point, with a search for lower electronic states, 16 runs (141 to 155 atoms): 47 to 281 s each on 16 vCPUs (AMD EPYC, Intel Xeon).", "r²SCAN+rVV10 relaxation of a molecule in the DFT code, with the learned potential PET-MAD choosing the steps, 2 runs (2 to 14 atoms): 11 to 25 s each on 8 vCPUs (AMD EPYC).", "r²SCAN+rVV10 single point of a molecule in the DFT code, with a search for lower electronic states, 2 runs (2 to 14 atoms): 13 to 47 s each on 8 vCPUs (AMD EPYC).", "search for the step's paths with the learned potential PET-MAD and D3(BJ), 2 runs (155 atoms): 5,677 to 6,065 s each on 16 vCPUs (AMD EPYC).", "first guesses at the step's saddles with the learned potential PET-MAD and D3(BJ), 2 runs (155 atoms): 401 to 939 s each on 16 vCPUs (AMD EPYC, Intel Xeon).", "searches for saddles and their ends with a learned potential, and not DFT, 6 runs (155 atoms): 38 to 341 s each on one shared H100.", "turning groups about their bonds, with no energies, 2 runs: 3 to 4 s each on 4 vCPUs (AMD EPYC).", "checks of the proposed structures with the learned potential PET-MAD and D3(BJ), 2 runs (155 atoms): 191 to 214 s each on 8 vCPUs (AMD EPYC).", "r²SCAN+rVV10 search for saddles and their ends in the DFT code, with the learned potential PET-MAD choosing the steps, 2 runs (155 atoms): 2,551 to 11,015 s each on 32 vCPUs (Intel Xeon).", "rev-vdW-DF2 single point of a molecule in the DFT code, with a search for lower electronic states, 2 runs (2 to 14 atoms): 10 to 17 s each on 8 vCPUs (AMD EPYC).", "optB88-vdW single point of a molecule in the DFT code, with a search for lower electronic states, 2 runs (2 to 14 atoms): 10 to 16 s each on 8 vCPUs (AMD EPYC).", "HSE06-D3(BJ) single point of a molecule in the DFT code, with a search for lower electronic states, 2 runs (2 to 14 atoms): 10 to 32 s each on 8 vCPUs (AMD EPYC).", "ωB97M-V single point of a molecule in the DFT code, with a search for lower electronic states, 2 runs (2 to 14 atoms): 25 to 78 s each on 8 vCPUs (AMD EPYC).", "rev-vdW-DF2 single point, with a search for lower electronic states, 3 runs (141 to 155 atoms): 42 to 123 s each on 16 vCPUs (AMD EPYC, Intel Xeon).", "optB88-vdW single point, with a search for lower electronic states, 3 runs (141 to 155 atoms): 37 to 97 s each on 16 vCPUs (AMD EPYC, Intel Xeon).", "HSE06-D3(BJ) single point, with a search for lower electronic states, 3 runs (141 to 155 atoms): 183 to 763 s each on 16 vCPUs (AMD EPYC, Intel Xeon).", "ωB97M-V single point, with a search for lower electronic states, 3 runs (141 to 155 atoms): 746 to 903 s each on 16 vCPUs (AMD EPYC, Intel Xeon).", "rev-vdW-DF2 single points on 4 structures in the DFT code, with a search for lower electronic states, 2 runs (155 atoms): 191 to 550 s each on 16 vCPUs (AMD EPYC, Intel Xeon).", "optB88-vdW single points on 4 structures in the DFT code, with a search for lower electronic states, 2 runs (155 atoms): 146 to 227 s each on 16 vCPUs (AMD EPYC, Intel Xeon).", "HSE06-D3(BJ) single points on 4 structures in the DFT code, with a search for lower electronic states, 2 runs (155 atoms): 689 to 1,388 s each on 16 vCPUs (AMD EPYC, Intel Xeon).", "ωB97M-V single points on 4 structures in the DFT code, with a search for lower electronic states, 2 runs (155 atoms): 4,365 to 6,994 s each on 16 vCPUs (Intel Xeon).", "r²SCAN+rVV10 force constants by finite differences in the DFT code, 11 runs (141 to 155 atoms): 93 to 1,232 s each on 16 vCPUs (AMD EPYC, Intel Xeon).", "r²SCAN+rVV10 force constants by finite differences in the DFT code, 2 runs (2 to 14 atoms): 29 to 442 s each on 8 vCPUs (AMD EPYC)."]}